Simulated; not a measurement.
{"formula": "RbAuUTe2Se", "space_group": "C2/m", "property": "a calculation that gave no result", "of": {"calculation": "relaxation and ground state"}, "method": {"name": "r²SCAN+rVV10", "program": "dft"}, "structure": {"left_out_as_possibly_compressed": true, "relaxed_in": null, "starting_structure": "a calculated one from the Open Quantum Materials Database"}, "notes_on_the_results": {"notes": ["The electrons settled in another state when the bands were calculated."]}, "run_times": {"relaxation_and_ground_state": ["The learned potential PET-OMat, first guess at the structure, which DFT may not use (12 atoms): 9 s on 4 vCPUs (Intel Xeon).", "r²SCAN+rVV10 single point, 2 runs (12 atoms): 16 s (60 k-points, light settings) and 50 s (24 k-points, spin-polarised) on 4 vCPUs (Intel Xeon).", "r²SCAN+rVV10 single point, 15 runs (spin-polarised): from 13 s (12 atoms, 60 k-points, light settings) to 3.2 min (48 atoms, 20 k-points, light settings) on 16 vCPUs (Intel Xeon), summing to 19 min.", "r²SCAN+rVV10 relaxation, with its SCF unconverged, 5 runs (spin-polarised): from 3.2 min (12 atoms, 60 k-points) to 30 min (48 atoms, 16 k-points) on 16 vCPUs (Intel Xeon), summing to 59 min.", "r²SCAN+rVV10 relaxation (12 atoms, 60 k-points, spin-polarised, 9 steps): 31 min on 16 vCPUs (Intel Xeon).", "r²SCAN+rVV10 relaxation, 4 runs (spin-polarised): from 25 min (12 atoms, 108 k-points, 7 steps) to 50 min (48 atoms, 16 k-points, 7 steps) on 32 vCPUs, summing to 2.6 h.", "r²SCAN+rVV10 single point, 4 runs (spin-polarised, light settings): from 1.7 min (24 atoms, 30 k-points) to 10 min (24 atoms, 40 k-points) on 16 vCPUs (Intel Xeon), summing to 20 min.", "r²SCAN+rVV10 single point with band energies, 3 runs (24 atoms, 72 k-points, bands at 115 k-points, spin-polarised): 4.3 to 6.2 min each on 16 vCPUs (Intel Xeon), summing to 16 min.", "r²SCAN+rVV10 single point with band energies, with its SCF unconverged (24 atoms, 72 k-points, bands at 115 k-points, spin-polarised): 19 min on 16 vCPUs (Intel Xeon).", "r²SCAN+rVV10 single point with band energies (24 atoms, 72 k-points, bands at 115 k-points, spin-polarised): 9.6 min on 32 vCPUs (AMD EPYC).", "Together these used 131 vCPU-hours."]}}